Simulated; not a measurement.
{"subject": "Diffusion of one Zn adatom on bare Ge(100), with buckled dimers (p(2×2))", "series": ["Adatoms on bare Ge(100), with buckled dimers (p(2×2)), in which the adatom changes", "Zn adatoms on bare faces of compounds and semiconductors, in which the substrate changes"], "substrate": "The cell has Ge₅₆H₁₆ and one adatom, in 11.31 × 11.31 Å at 90°, and is 25.2 Å high. The slab was cut from the bulk crystal, with 7 atomic layers and an H-capped back. The lowest 2 layers and their H are held. Its lattice constants are r²SCAN+rVV10's. The p(2×2) buckling stands in for the real face's closely related c(4×2). The clean slab was relaxed in each semilocal method, also from one random shake, after which it distorted by up to 0.13 Å in PBEsol (which lowers the cell by 0.02 eV). Each method keeps its own lowest structure, and the others' began from r²SCAN+rVV10's.", "method": {"r²SCAN+rVV10": "Plane-wave PAW in the DFT code, with a cutoff of 510 eV (the middle of a smooth one), 2 × 2 k-points shifted off Γ, Gaussian smearing of 0.01 eV extrapolated to zero, and a dipole correction. Spin is collinear, with a free moment. Each site and saddle is converged to 0.03 eV/Å on DFT's own forces, and each saddle's DFT curvature along its path is negative or nearly zero, unless a doubt says otherwise. Forces had an SCF tolerance of 1e-6 eV an atom, which is looser than the default. Each energy had the default, and the program's search for lower electronic states.", "rev-vdW-DF2": "Converged in the same way in the same cell, with a cutoff of 510 eV. Its points began at r²SCAN+rVV10's, and it had no search of its own for other sites or paths.", "PBEsol": "Converged in the same way in the same cell, with a cutoff of 510 eV. r²SCAN+rVV10's points didn't give its barriers, so it had a search of its own, from those paths.", "HSE06+D3(BJ)": "Single points on r²SCAN+rVV10's structures, at 510 eV, with the search for lower electronic states. D3 has its published weights, under which its coefficients can jump along a path, so the barriers are HSE06's without it. Only each route's highest saddle was repeated.", "search": "The learned potential PET-MAD-S v1.6.0, corrected to this case's 46 r²SCAN+rVV10 points, proposed the structures. From 19 unlike places it found 2 sites and traced 5 paths between sites. Exchange with the surface's atoms isn't covered. Every energy here is DFT's, but which sites a saddle joins, and the stability of each point in other directions, rest on that corrected potential. One more round let routes stop at minima beneath the surface that lie above the lowest site, and gave no clearly lower route on the corrected potential.", "left_out": "The energies have no zero-point or thermal part, and no spin–orbit coupling. The cell is neutral, and the surface has no defects but those named."}, "known_errors": ["Against 87 measured barriers on flat faces, mostly of metals, r²SCAN+rVV10's median error is 26% (0.08 eV), more often too high than too low, which misses our mark of 20%. Between cases that share an adatom or a substrate and differ by over 0.1 eV, it has the right order in 169 of 186 pairs, with a mean error of 47% of the mean difference. The measurements have errors too, and those of different laboratories sometimes differ severalfold. Only 9 of them aren't on metals (Ge(001), Si(001), TiO2(110), graphene), and there the median error is 31% (0.09 eV), or 26% in PBEsol.", "Against 26 measured adsorption energies of metal atoms, nearly all on metals, r²SCAN+rVV10's median error is 26% (0.53 eV; always guessing the measured median gives 15%), and it binds too strongly in 21. That misses our mark of 10%.", "A harder search from other starts, begun on another potential, was made for 19 random cases of this sort (4 slower ones, on the less symmetric faces above all, had not ended, and may do worse). It changed 1 of 18 barriers by over 0.03 eV (+0.12 eV), and 3 more had a value in only one of the searches. Rearranged structures are only met by chance, and it met one over 0.1 eV below the usual search's lowest in 4 of those cases. In one its lowest site was 0.1 eV (3%) lower.", "Thicker or wider slabs of this sort weren't tried with an adatom."], "meanings": "An adsorption energy is from the clean slab and the free atom, and is negative where the atom binds. A barrier for hopping is the highest saddle on the lowest route that was found from the adatom's lowest site to a copy of it, less that site's energy. A structure counts as rearranged, and not as a site, if an atom of the slab has left its place, or if the adatom lies over 2 Å below where it would touch the slab from above (by covalent radii).", "doubts": ["Some of these results are doubtful; see the notes after them."], "energies_eV": {"adsorption energy": {"r²SCAN+rVV10": -1.251, "rev-vdW-DF2": -0.857, "PBEsol": -1.104}}, "agreement_between_methods": ["The barrier for hopping spans 0.133 eV among these 4 methods, or 31% of their mean size.", "The adsorption energy spans 0.394 eV among these 4 methods, or 37% of their mean size.", "They agree on the sign of each energy that more than one of them gives."], "rates_per_second": {"about": "At 25, 100, 250 and 400 °C, for crossing one copy of that saddle from the site that its barrier counts from, by transition-state theory with no tunnelling or recrossing. Every method takes r²SCAN+rVV10's prefactors, which treat the adatom alone, on a held slab, as a quantum harmonic oscillator. The prefactors haven't been checked against measurements, and an error of 0.1 eV in a barrier changes a rate 49-fold at 25 °C and 5.6-fold at 400 °C."}, "sites_and_saddles_in_r²SCAN+rVV10": {"lowest site": {"nearest_neighbours_A": "1 Ge at 2.48, 1 Ge at 2.58", "height_over_the_clean_slab's_outermost_atom_A": 0.46, "most_displaced_atom_of_the_slab": "Ge, by 0.72 Å", "adatom's_Bader_charge_e": 0.32, "adatom's_Hirshfeld_moment_muB": 0.0, "highest_filled_and_lowest_empty_level_at_the_sampled_k_points_from_the_vacuum_eV": {"r²SCAN+rVV10": [-4.84, -4.33]}, "atoms_around_the_adatom_A": "Zn 0.00 0.00 0.00; Ge -1.66 1.66 -0.82; Ge 1.76 -1.76 -0.66; Ge -2.86 -0.06 -2.12; Ge 0.06 2.86 -2.12; Ge 2.90 -0.14 -2.16; Ge 0.14 -2.90 -2.16; Ge 1.49 1.39 -3.47; Ge -1.39 -1.49 -3.47"}, "other site 1": {"energy_over_the_lowest_site_eV": 0.002, "nearest_neighbours_A": "1 Ge at 2.43, 1 Ge at 2.51", "height_over_the_clean_slab's_outermost_atom_A": 1.1, "most_displaced_atom_of_the_slab": "Ge, by 0.45 Å", "adatom's_Bader_charge_e": 0.25, "adatom's_Hirshfeld_moment_muB": 0.0, "highest_filled_and_lowest_empty_level_at_the_sampled_k_points_from_the_vacuum_eV": {"r²SCAN+rVV10": [-4.86, -4.33]}, "atoms_around_the_adatom_A": "Zn 0.00 0.00 0.00; Ge -1.68 -0.88 -1.52; Ge 1.14 1.72 -1.42; Ge 0.15 0.01 -2.94; Ge -3.53 0.90 -1.04; Ge -0.54 3.49 -1.97"}}, "in_the_other_searches": {"PBEsol": {"lowest site": {"nearest_neighbours_A": "1 Ge at 2.44, 1 Ge at 2.52", "size_of_the_adatom's_moment_muB": 0.0}, "saddle of the easiest hop": {"nearest_neighbours_A": "1 Ge at 2.48", "size_of_the_adatom's_moment_muB": 0.0}}}, "clean_surface": {"band_edges_on_a_Γ_centred_2x2_mesh_from_the_vacuum_eV": {"r²SCAN+rVV10": [-4.95, -4.65]}, "the_same_at_the_k_points_of_the_adatom's_runs,_which_can_miss_the_edges": {"r²SCAN+rVV10": [-5.0, -4.58]}}, "free_atom": {"moment_muB": {"r²SCAN+rVV10": 0.0, "rev-vdW-DF2": 0.0, "PBEsol": 0.0}}, "notes_on_the_results": {"doubts": ["The separate search in PBEsol gave a lower barrier for hopping in the easiest direction. Its saddle isn't quite r²SCAN+rVV10's, so the difference may be a missed path's, and not the functional's.", "The separate search in PBEsol gave a lower barrier for hopping in any other direction. Its saddle isn't quite r²SCAN+rVV10's, so the difference may be a missed path's, and not the functional's.", "For the saddle of the hop in another direction, the program warned in HSE06+D3(BJ) that D3's coefficients switch near this geometry, which affects the adsorption energy."]}, "run_times": ["r²SCAN+rVV10 relaxation of a clean slab (72 atoms): 146 s on 16 vCPUs (AMD EPYC).", "search for sites and paths on the learned potential PET-MAD-S v1.6.0 (73 atoms): 148 s on 8 vCPUs (Intel Xeon).", "r²SCAN+rVV10 single points that steer the search in the DFT code, 14 runs (73 atoms): 11 to 23 s each on one H100.", "search for sites and paths on the learned potential PET-MAD-S v1.6.0, corrected to the DFT points so far, 10 runs (73 atoms): 201 to 1,030 s each on 8 vCPUs (AMD EPYC, Intel Xeon).", "r²SCAN+rVV10 points that settle a minimum, and its search for lower states, in the DFT code, 2 runs (73 atoms): 32 to 63 s each on one H100.", "r²SCAN+rVV10 points that settle a saddle, and its search for lower states, in the DFT code, 3 runs (73 atoms): 40 to 53 s each on one H100.", "r²SCAN+rVV10 single point of a clean slab, with the search for lower states, in the DFT code (72 atoms): 133 s on 16 vCPUs (AMD EPYC).", "r²SCAN+rVV10 states of a free atom in the DFT code (1 atoms): 29 s on 8 vCPUs (AMD EPYC).", "r²SCAN+rVV10 single point of a clean slab, for its band edges, in the DFT code (72 atoms): 8 s on one H100.", "r²SCAN+rVV10 single points for the adatom's vibrations in the DFT code, 3 runs (73 atoms): 17 to 43 s each on one H100.", "rev-vdW-DF2 relaxation of a clean slab, 2 runs (72 atoms): 37 to 147 s each on 16 vCPUs (AMD EPYC).", "rev-vdW-DF2 single point of a clean slab, with the search for lower states, in the DFT code (72 atoms): 95 s on 16 vCPUs (AMD EPYC).", "rev-vdW-DF2 states of a free atom in the DFT code (1 atoms): 20 s on 8 vCPUs (AMD EPYC).", "rev-vdW-DF2 points that settle a saddle, and its search for lower states, in the DFT code, 3 runs (73 atoms): 33 to 57 s each on one H100.", "rev-vdW-DF2 points that settle a minimum, and its search for lower states, in the DFT code, 2 runs (73 atoms): 27 s each on one H100.", "PBEsol relaxation of a clean slab, 2 runs (72 atoms): 24 to 127 s each on 16 vCPUs (AMD EPYC).", "PBEsol single point of a clean slab, with the search for lower states, in the DFT code (72 atoms): 81 s on 16 vCPUs (AMD EPYC).", "PBEsol states of a free atom in the DFT code (1 atoms): 13 s on 8 vCPUs (AMD EPYC).", "PBEsol points that settle a saddle, and its search for lower states, in the DFT code, 7 runs (73 atoms): 26 to 57 s each on one H100.", "PBEsol points that settle a minimum, and its search for lower states, in the DFT code, 3 runs (73 atoms): 27 to 29 s each on one H100.", "PBEsol single points that steer the search in the DFT code, 11 runs (73 atoms): 9 to 19 s each on one H100.", "HSE06+D3(BJ) single point of a clean slab, with the search for lower states, in the DFT code (72 atoms): 41 s on one H200.", "HSE06+D3(BJ) states of a free atom in the DFT code (1 atoms): 50 s on 8 vCPUs (AMD EPYC).", "HSE06+D3(BJ) single point of a clean slab, for its band edges, in the DFT code (72 atoms): 12 s on one H200.", "HSE06+D3(BJ) single points, with the search for lower states, in the DFT code (73 atoms): 93 s on one H100."]}